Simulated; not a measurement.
{"formula": "CaAsF5", "space_group": "P2_1/c", "property": "relaxed structure and formation energy", "method": {"name": "r²SCAN", "program": "dft", "known_error": "On oxides and halides in our tests, it missed measured formation enthalpies by 0.07 eV per atom and volumes by 1% on average. Its competing phases and elements may have used any of our builds. Put on one zero, their energies agreed within 0.13 meV per atom in nine of ten, but about one magnetic run in fifty ended in another state."}, "notes": ["The hull is built from a list of measured and predicted phases of these elements, in the same method. Most of those were relaxed by a learned potential and then loosely by DFT, which in a few left the potential's cell as it was.", "A label such as F1 counts that element's sites, in the structure's order.", "The formation energy is relative to fcc Ca, black As (not its usual form) and F₂ molecules.", "The gap of a halide in r²SCAN is typically 25 to 35% too narrow, by our tests."], "caution": "Some of these results are doubtful; see the notes after them.", "values": {"formation_energy_eV_per_atom": -3.022, "energy_above_hull_meV_per_atom": 95, "cohesive_energy_eV_per_atom": 4.36, "band_gap_eV": 5.54, "gap_is_direct": true, "least_direct_gap_eV": 5.54, "density_g_per_cm3": 3.48, "volume_Å3_per_atom": 14.3, "magnetic_order": "none", "dimensions_of_bonding": 3, "is_polar": false, "nearest_neighbours_Å": {"As–F": 1.76, "Ca–F": 2.19}, "neighbours": {"Ca": "7 F at 2.19 to 2.48 Å", "As": "4 F (3 at 1.76 to 1.81 and 1 at 2.26 Å) [AsF₃ trigonal pyramid]", "F1": "2 Ca at 2.19 and 2.21 Å (140° apart)", "F2, F4 and F5": "1 As at 1.76 to 1.81 Å and 1 Ca at 2.34 to 2.48 Å", "F3": "1 As at 2.26 Å and 2 Ca at 2.37 and 2.38 Å"}, "lowest_mixture_of_other_formulas": [{"formula": "AsF3", "space_group": "Pna2_1", "share_of_atoms": 0.571, "formation_energy_eV_per_atom": -2.271, "structure_is_from": "the Materials Project"}, {"formula": "CaF2", "space_group": "Fm-3m", "share_of_atoms": 0.429, "formation_energy_eV_per_atom": -4.245, "structure_is_from": "the Materials Project"}], "energy_above_that_mixture_meV_per_atom": 95}, "structure": {"cell": {"a": 4.338, "b": 11.532, "c": 8.265, "beta": 104.35}, "sites": [["Ca", "4e", 0.0941, 0.2604, 0.4483], ["As", "4e", 0.428, 0.0032, 0.7694], ["F", "4e", 0.1641, 0.1904, 0.2106], ["F", "4e", 0.2056, 0.5894, 0.1054], ["F", "4e", 0.4096, 0.6557, 0.56], ["F", "4e", 0.06, 0.0574, 0.8003], ["F", "4e", 0.4321, 0.1073, 0.6138]], "relaxed_in": "r²SCAN", "before_relaxation": {"source": "a calculated one from the Alexandria database", "space_group": "P2_1/c", "cell": {"a": 5.874, "b": 11.082, "c": 8.196, "beta": 108.85}, "sites": [["Ca", "4e", 0.0621, 0.2446, 0.3838], ["As", "4e", 0.4919, 0.0085, 0.7361], ["F", "4e", 0.1391, 0.1936, 0.1494], ["F", "4e", 0.1989, 0.5879, 0.1541], ["F", "4e", 0.2621, 0.6347, 0.7107], ["F", "4e", 0.3444, 0.0936, 0.8645], ["F", "4e", 0.3582, 0.0949, 0.5367]]}}, "notes_on_the_results": {"notes": ["DFT reaches this structure both by itself and after a learned potential has taken the relaxation's first steps. No distortion of lower symmetry was looked for, except any that an order of spins or orbitals brings, so the crystal may be unstable against one.", "The crystal's relaxation moved far from the starting structure.", "Through its 7 F, Ca shares an edge with 1 As, and corners with 4 Ca and 3 As. Through its 4 F, As shares an edge with 1 Ca, and corners with 3 Ca.", "Another structure of this formula, one built by analogy with a form of CaSbF₅, in space group P2_1/c too but with its atoms arranged differently, lies 24 meV per atom below the crystal. That structure has a formation energy of −3.046 eV per atom and 14.0 Å³ per atom, and is listed with 28 atoms in its primitive cell. On its own mesh of k-points, that structure's gap is 5.4 eV in r²SCAN.", "No moments survive from a start with parallel spins.", "The band gap is direct, at the zone-boundary point k = (0.5, 0, 0). Here k is in the reciprocal axes of the conventional cell."]}, "run_times": {"relaxation_and_ground_state": ["The learned potential PET-MAD, first guess at the structure, which DFT may not use (28 atoms): 17 s on 4 vCPUs (Intel Xeon).", "r²SCAN single point, 3 runs (28 atoms): from 16 s (24 k-points, spin-polarised) to 28 s (108 k-points) on 16 vCPUs (Intel Xeon), summing to 63 s.", "r²SCAN relaxation, 4 runs (28 atoms): from 14 s (24 k-points, 2 steps) to 59 s (24 k-points, 18 steps) on 16 vCPUs (Intel Xeon), summing to 2.0 min.", "r²SCAN single point with band energies (28 atoms, 24 k-points, bands at 53 k-points): 21 s on 16 vCPUs (Intel Xeon).", "r²SCAN single point with band energies (28 atoms, 24 k-points, bands at 5 k-points): 29 s on 4 vCPUs (Intel Xeon).", "Together these used 58 vCPU-minutes."]}}